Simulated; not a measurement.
{"formula": "AgCoF6", "space_group": "P-1", "property": "relaxed structure and formation energy", "method": {"name": "r²SCAN+U+rVV10 (U = 2.3 eV on Co)", "program": "dft", "known_error": "On oxides and halides with a U in our tests, it missed measured formation enthalpies by 0.03 eV per atom and volumes by 2% on average; but in 131 F-rich crystals, r²SCAN+rVV10, mostly without a U, made every volume smaller than the measured one, by 6% on average. Its competing phases and elements may have used any of our builds. Put on one zero, their energies agreed within 0.13 meV per atom in nine of ten, but about one magnetic run in fifty ended in another state."}, "notes": ["A learned potential took the relaxation's first steps, and DFT finished it. No distortion of lower symmetry was looked for, except any that an order of spins or orbitals brings, so the crystal may be unstable against one.", "The hull is built from a list of measured and predicted phases of these elements, in the same method. Most of those were relaxed by a learned potential and then loosely by DFT, which in a few left the potential's cell as it was.", "The energies of the metals with a U, and of O₂, F₂ and Cl₂, each have a shift that is fitted to measured formation enthalpies.", "In our tests on fluorides of Cr and Co, the method favoured the metal's higher valence by about 0.2 eV per metal atom, which bears on the energy above the hull.", "A label such as F1 counts that element's sites, in the structure's order.", "The formation energy is relative to fcc Ag, Co's fitted energy and F₂'s fitted energy.", "Our list of phases has no other structure of this formula, so none was compared.", "Its gap is called direct or indirect in the zone of the magnetic cell, which is twice as large as the crystal's primitive cell and folds its bands.", "In our tests on five chlorides and bromides, the gap in r²SCAN with a U was up to 1.5 eV too narrow. We have tested no fluoride, whose gap may be several eV too narrow.", "r²SCAN+U+rVV10 can choose the wrong magnetic order, or give one to a crystal that really has none."], "caution": "Some of these results are doubtful; see the notes after them.", "structure": {"cell": {"a": 4.846, "b": 4.898, "c": 5.343, "alpha": 64.71, "beta": 89.09, "gamma": 63.6}, "sites": [["Ag", "1a", 0, 0, 0], ["Co", "1f", 0.5, 0, 0.5], ["F", "2i", 0.1056, 0.1456, 0.2536], ["F", "2i", 0.2424, 0.1749, 0.7477], ["F", "2i", 0.456, 0.4161, 0.2861]], "relaxed_in": "r²SCAN+U+rVV10 (U = 2.3 eV on Co)", "before_relaxation": {"source": "a calculated one, made by putting other elements into a structure from the Materials Project or the Crystallography Open Database and relaxing it with the learned potential PET-OMat", "space_group": "P-1", "cell": {"a": 5.058, "b": 5.258, "c": 5.447, "alpha": 64.43, "beta": 89.94, "gamma": 63}, "sites": [["Ag", "1a", 0, 0, 0], ["Co", "1f", 0.5, 0, 0.5], ["F", "2i", 0.1243, 0.137, 0.2441], ["F", "2i", 0.2433, 0.1429, 0.7443], ["F", "2i", 0.4411, 0.4006, 0.3015]]}}, "values": {"formation_energy_eV_per_atom": -1.621, "energy_above_hull_meV_per_atom": 14, "band_gap_eV": 0.87, "gap_is_direct": true, "least_direct_gap_eV": 0.87, "density_g_per_cm3": 4.65, "volume_Å3_per_atom": 12.54, "magnetic_order": "antiferromagnetic", "kind_of_order_is_decided_in_this_method": true, "net_moment_μB_per_formula_unit": 0.0, "dimensions_of_bonding": 3, "is_polar": false, "nearest_neighbours_Å": {"Co–F": 1.77, "Ag–F": 1.94}, "neighbours": {"Ag": "6 F (2 at 1.94, 2 at 1.95 and 2 at 2.48 Å) [AgF₆ octahedron, uneven bonds, angles 85 to 95°]", "Co": "6 F (2 at 1.77, 2 at 1.99 and 2 at 2.00 Å, the nearest two 180° apart) [CoF₆ octahedron, uneven bonds]", "F1": "1 Ag at 1.94 Å and 1 Co at 1.99 Å (Ag–F–Co 135°)", "F2": "1 Ag at 1.95 Å and 1 Co at 2.00 Å (Ag–F–Co 130°)", "F3": "1 Co at 1.77 Å and 1 Ag at 2.48 Å (Co–F–Ag 135°)"}, "shortest_distances_of_other_pairs_Å": {"Ag–Co": 3.58}, "lowest_mixture_of_other_formulas": [{"formula": "AgF3", "space_group": "P6_122", "share_of_atoms": 0.5, "formation_energy_eV_per_atom": -1.155, "structure_is_from": "the Materials Project"}, {"formula": "CoF3", "space_group": "C2/c", "share_of_atoms": 0.5, "formation_energy_eV_per_atom": -2.114}], "energy_above_that_mixture_meV_per_atom": 14}, "notes_on_the_results": {"notes": ["Through its 6 F, Ag shares corners with 6 Co. Through its 6 F, Co shares corners with 6 Ag.", "Occupations of the d shells' natural orbitals, out of 1 for each spin, with U = 2.3 eV on Co: Co, majority 1.00 × 3, 0.98, 0.97 and minority 0.99, 0.32, 0.17 × 2, 0.14.", "The electrons with a U may settle in several states, and this is the lowest that a search found in this cell."]}, "run_times": {"relaxation_and_ground_state": ["r²SCAN+U+rVV10 single point, 4 runs (8 atoms): from 10 s (180 k-points, light settings) to 20 s (100 k-points, spin-polarised) on 4 vCPUs (AMD EPYC), summing to 59 s.", "r²SCAN+U+rVV10 single point, 22 runs: from 7 s (8 atoms, 180 k-points, spin-polarised, light settings) to 24 s (8 atoms, 480 k-points, spin-polarised) on 16 vCPUs, summing to 4.8 min.", "r²SCAN+U+rVV10 search for the lowest filling of the orbitals, 3 runs (spin-polarised, light settings): from 16 s (8 atoms, 3×3×3 k-mesh) to 27 s (16 atoms, 18 k-points) on 4 vCPUs (AMD EPYC), summing to 70 s.", "r²SCAN+U+rVV10 relaxation, 8 runs: from 12 s (8 atoms, 180 k-points, spin-polarised, 2 steps) to 36 s (16 atoms, 216 k-points, spin-polarised, 6 steps) on 16 vCPUs (AMD EPYC), summing to 2.6 min.", "r²SCAN+U+rVV10 single point with band energies, 2 runs (16 atoms, 216 k-points, spin-polarised): 20 s (bands at 23 k-points) and 47 s (bands at 355 k-points) on 16 vCPUs (AMD EPYC).", "Together these used 2.4 vCPU-hours."]}}